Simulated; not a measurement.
{"formula": "PdAuF6", "space_group": "P2_1/c", "property": "orbital make-up of the electronic states", "method": {"name": "r²SCAN, with Löwdin's projections of the states", "program": "our DFT code", "known_error": "In our tests on 61 crystals, our DFT code and VASP agreed within 0.05 eV on a centre and 1 point on a share nine times in ten, but another choice of orbitals often changes a share by 10 to 60% of itself, and typically moves a centre by 0.1 eV, or by 0.3 for an early metal's d and 0.7 for a metal's p."}, "notes": ["Our DFT code projects the states on free atoms' orbitals, made orthogonal by Löwdin's method, and our own script averages over energy, so counts and shares are approximate.", "A shell's centre is the mean energy of the middle 80% of its filled states, over all its element's atoms, and its marks are the means around their 10% and 90% points. Its count includes its share of the bonds, so a formally empty shell has one too.", "What a shell has below the lowest energy that is counted, as in the 2s bands of N, O and F, is left out, so its count can be short.", "Energies are from the valence-band top, and states are counted down to −12 eV. A shell may have gaps between its marks, so its centre is a mean and needn't be a level. Weight in a distant band can pull a mark far out, and the centre too.", "The shares of the highest filled and the lowest empty state are means over any states that are degenerate with them. Those within 0.3 eV can differ, since a flatter band nearby can outweigh that state.", "The rest of the states lies in shells that aren't named, such as most elements' outer s, or in no orbital, as between the atoms. Most metals' empty p shells aren't projected on, so their neighbours' counts and shares take in part of that weight.", "These states are calculated without spin–orbit coupling, which would split Au 5d.", "The remaining notes are on the crystal's structure and ground state.", "With spin–orbit coupling a gap in r²SCAN is usually too narrow, so it needn't be nearer the real one than the gap without.", "r²SCAN can choose the wrong magnetic order, or give one to a crystal that really has none."], "caution": "The crystal's structure or ground state is in some doubt; see the notes after the results.", "values": {"filled_shells": {"Pd 4d": {"electrons_per_atom": 7.6, "centre_eV": -3.94, "lower_mark_eV": -6.8, "upper_mark_eV": -0.9}, "Au 5d": {"electrons_per_atom": 9.0, "centre_eV": -2.38, "lower_mark_eV": -5.7, "upper_mark_eV": -0.5}, "F 2p": {"electrons_per_atom": 5.5, "centre_eV": -3.82, "lower_mark_eV": -6.4, "upper_mark_eV": -1.3}}, "shares_within_0.3_eV_of_the_valence_band_top_percent": {"Au 5d": 45, "F 2p": 41, "Pd 4d": 10, "the rest": 4}, "shares_within_0.3_eV_of_the_conduction_band_bottom_percent": {"Au 5d": 34, "F 2p": 33, "Pd 4d": 29, "the rest": 5}, "shares_of_the_highest_filled_state_percent": {"Au 5d": 55, "F 2p": 42, "the rest": 3}, "shares_of_the_lowest_empty_state_percent": {"Au 5d": 33, "F 2p": 33, "Pd 4d": 29, "the rest": 5}}, "structure": {"cell": {"a": 5.004, "b": 5.405, "c": 10.248, "beta": 125.36}, "sites": [["Pd", "2a", 0, 0, 0], ["Au", "2d", 0.5, 0, 0.5], ["F", "4e", 0.0678, 0.0529, 0.2017], ["F", "4e", 0.2451, 0.692, 0.0773], ["F", "4e", 0.4054, 0.176, 0.078]], "relaxed_in": "r²SCAN", "starting_structure": "a calculated one from the Alexandria database"}, "ground_state": {"method": "r²SCAN", "program": "our DFT code", "energy_above_hull_meV_per_atom": 60, "magnetic_order": "antiferromagnetic"}, "notes_on_the_results": {"notes": ["The remaining notes are on the crystal's structure and ground state.", "Another structure of this formula, one built by analogy with a form of AgPdF₆, in space group P-1, lies 6 meV per atom below the crystal.", "Without a U, the gap in r²SCAN of a compound with moments on an open d shell can be several times too narrow."]}, "run_times": {"this_property": ["Our DFT code, r²SCAN single point with density of states (16 atoms, 144 k-points, 770-point k-mesh for the density of states, spin-polarised): 94 s on 16 vCPUs (AMD EPYC)."]}}